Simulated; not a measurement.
{"series": "Ti on Zn in InGaZnO₄", "what_changes": "the dopant's concentration, and with it the shape of its ordered array", "about": "These values are gathered from the members' own records, and the series may have further members that aren't given here. A pair of members is compared in the methods that have both. The methods disagree on it if two put it in opposite orders, each by more than any stated margin, and it's otherwise too close to tell if one is within that margin. Signs are counted likewise. A percentage is null where the mean size is within the margin. Agreement between methods doesn't show that they're right.", "quantities": [{"quantity": "free electrons for each dopant, with holes negative", "methods_and_checks": ["Plane-wave PAW calculations in VASP 6.6.1 (our patched build) of ordered supercells with the undoped lattice, on r²SCAN's structures (with rVV10 in a layered host), with no spin–orbit coupling. Our own script unfolds their bands onto the host's."], "members": [{"member": "4% of the Zn sites (4.9×10²⁰ cm⁻³)", "r²SCAN": 2.0, "TASK": 2.0, "LAK": 2.0}, {"member": "6.25% of the Zn sites (7.7×10²⁰ cm⁻³)", "note": "In r²SCAN, TASK and LAK its effect on the Fermi level is uncertain.", "r²SCAN": 2.0, "TASK": 2.0, "LAK": 2.0}, {"member": "11.1% of the Zn sites (1.4×10²¹ cm⁻³)", "note": "In HSE06, r²SCAN, TASK and LAK it has a moment. In r²SCAN its own states pin the Fermi level, so its carriers are a rough estimate, which is very sensitive to its bonds and the k-mesh. In HSE06, r²SCAN and TASK its effect on the Fermi level is uncertain.", "HSE06": 1.0, "r²SCAN": 1.18, "TASK": 1.0, "LAK": 1.0}, {"member": "25% of the Zn sites (3.1×10²¹ cm⁻³)", "note": "It lowers its site's symmetry to the point group m. Another site or form lies close, and the other methods might prefer it. In HSE06, r²SCAN, TASK and LAK it has a moment. In TASK its own states pin the Fermi level, so its carriers are a rough estimate, which is very sensitive to its bonds and the k-mesh. In HSE06, r²SCAN, TASK and LAK a band edge isn't well defined.", "HSE06": 1.0, "r²SCAN": 1.0, "TASK": 0.87, "LAK": 1.0}], "agreement": {"margin": 0.15, "all methods": {"on_each_member's_sign": {"agree": 4, "disagree": 0}, "on_each_pair's_order": {"agree": 4, "disagree": 0, "too_close_to_tell": 2}}, "TASK against r²SCAN": {"on_each_member's_sign": {"agree": 4, "disagree": 0}, "on_each_pair's_order": {"agree": 4, "disagree": 0, "too_close_to_tell": 2}, "mean_difference": -0.0775, "mean_absolute_difference_as_percent_of_the_mean_size": 5.0, "mean_absolute_difference_in_changes_between_members_as_percent_of_their_mean_size": 17.5}, "LAK against r²SCAN": {"on_each_member's_sign": {"agree": 4, "disagree": 0}, "on_each_pair's_order": {"agree": 4, "disagree": 0, "too_close_to_tell": 2}, "mean_difference": -0.045, "mean_absolute_difference_as_percent_of_the_mean_size": 2.9, "mean_absolute_difference_in_changes_between_members_as_percent_of_their_mean_size": 14.1}, "HSE06 against r²SCAN": {"on_each_member's_sign": {"agree": 2, "disagree": 0}, "on_each_pair's_order": {"agree": 0, "disagree": 0, "too_close_to_tell": 1}, "mean_difference": -0.09, "mean_absolute_difference_as_percent_of_the_mean_size": 8.3, "mean_absolute_difference_in_changes_between_members_as_percent_of_their_mean_size": 100.0}}}, {"quantity": "the change in the gap between the host's band edges, at the undoped lattice, in eV", "methods_and_checks": ["Plane-wave PAW calculations in VASP 6.6.1 (our patched build) of ordered supercells with the undoped lattice, on r²SCAN's structures (with rVV10 in a layered host), with no spin–orbit coupling. Our own script unfolds their bands onto the host's. None of these functionals has the carriers' dynamical screening, which narrows a real doped crystal's gap, and only the hybrid has part of their exchange. The gap's narrowing by carriers missed our check: for Si in β-Ga₂O₃ and Zn in GaAs, HSE06 gave only about 12% of that inferred from measurements, and the meta-GGAs about 5%. For 11 isovalent dopants in tetrahedral hosts and In₂O₃, HSE06's change of gap, with the lattice free, always had the measured sign, and a median error of 0.02 eV, or 18% (15 to 34% in the meta-GGAs). It missed our check on the differences between one host's dopants. The array's shape matters. For 147 dopants in two shapes of cell, scaled to one concentration, r²SCAN's change of gap differed by a median of 0.012 eV (28% of it), and for one in ten by over 0.04 eV, or more than its own size. The edges are the host's own, at 0.33 of the way from Γ to Z and at Γ, and each is the mean of any states that the dopant splits, at one k-point of the cell. Its own states, a split-off one or another valley may lie further into the gap."], "members": [{"member": "4% of the Zn sites (4.9×10²⁰ cm⁻³)", "r²SCAN": 0.001, "TASK": -0.02, "LAK": 0.009}, {"member": "6.25% of the Zn sites (7.7×10²⁰ cm⁻³)", "note": "In r²SCAN, TASK and LAK its effect on the Fermi level is uncertain.", "r²SCAN": 0.048, "TASK": 0.01, "LAK": 0.059}, {"member": "11.1% of the Zn sites (1.4×10²¹ cm⁻³)", "note": "In HSE06, r²SCAN, TASK and LAK it has a moment. In r²SCAN its own states pin the Fermi level, so its carriers are a rough estimate, which is very sensitive to its bonds and the k-mesh. In HSE06, r²SCAN and TASK its effect on the Fermi level is uncertain.", "HSE06": 0.022, "r²SCAN": 0.179, "TASK": 0.143, "LAK": 0.192}, {"member": "25% of the Zn sites (3.1×10²¹ cm⁻³)", "note": "It lowers its site's symmetry to the point group m. Another site or form lies close, and the other methods might prefer it. In HSE06, r²SCAN, TASK and LAK it has a moment. In TASK its own states pin the Fermi level, so its carriers are a rough estimate, which is very sensitive to its bonds and the k-mesh. In HSE06, r²SCAN, TASK and LAK a band edge isn't well defined."}], "agreement": {"margin": 0.01, "all methods": {"on_each_member's_sign": {"agree": 1, "disagree": 0, "too_close_to_tell": 2}, "on_each_pair's_order": {"agree": 3, "disagree": 0}}, "TASK against r²SCAN": {"on_each_member's_sign": {"agree": 1, "disagree": 0, "too_close_to_tell": 2}, "on_each_pair's_order": {"agree": 3, "disagree": 0}, "mean_difference": -0.0317, "mean_absolute_difference_as_percent_of_the_mean_size": 41.7, "mean_absolute_difference_in_changes_between_members_as_percent_of_their_mean_size": 9.6}, "LAK against r²SCAN": {"on_each_member's_sign": {"agree": 2, "disagree": 0, "too_close_to_tell": 1}, "on_each_pair's_order": {"agree": 3, "disagree": 0}, "mean_difference": 0.0107, "mean_absolute_difference_as_percent_of_the_mean_size": 14.0, "mean_absolute_difference_in_changes_between_members_as_percent_of_their_mean_size": 2.8}}}, {"quantity": "the change in the gap once the lattice is free, in eV", "methods_and_checks": ["Plane-wave PAW calculations in VASP 6.6.1 (our patched build) of ordered supercells with the undoped lattice, on r²SCAN's structures (with rVV10 in a layered host), with no spin–orbit coupling. Our own script unfolds their bands onto the host's. None of these functionals has the carriers' dynamical screening, which narrows a real doped crystal's gap, and only the hybrid has part of their exchange. The gap's narrowing by carriers missed our check: for Si in β-Ga₂O₃ and Zn in GaAs, HSE06 gave only about 12% of that inferred from measurements, and the meta-GGAs about 5%. For 11 isovalent dopants in tetrahedral hosts and In₂O₃, HSE06's change of gap, with the lattice free, always had the measured sign, and a median error of 0.02 eV, or 18% (15 to 34% in the meta-GGAs). It missed our check on the differences between one host's dopants. The array's shape matters. For 147 dopants in two shapes of cell, scaled to one concentration, r²SCAN's change of gap differed by a median of 0.012 eV (28% of it), and for one in ten by over 0.04 eV, or more than its own size. The edges are the host's own, at 0.33 of the way from Γ to Z and at Γ, and each is the mean of any states that the dopant splits, at one k-point of the cell. Its own states, a split-off one or another valley may lie further into the gap. To that is added the undoped host's change of gap, in r²SCAN, under the strain that would free the doped cell."], "members": [{"member": "4% of the Zn sites (4.9×10²⁰ cm⁻³)", "r²SCAN": -0.02, "TASK": -0.041, "LAK": -0.012}, {"member": "6.25% of the Zn sites (7.7×10²⁰ cm⁻³)", "note": "In r²SCAN, TASK and LAK its effect on the Fermi level is uncertain.", "r²SCAN": 0.016, "TASK": -0.022, "LAK": 0.027}, {"member": "11.1% of the Zn sites (1.4×10²¹ cm⁻³)", "note": "In HSE06, r²SCAN, TASK and LAK it has a moment. In r²SCAN its own states pin the Fermi level, so its carriers are a rough estimate, which is very sensitive to its bonds and the k-mesh. In HSE06, r²SCAN and TASK its effect on the Fermi level is uncertain.", "HSE06": -0.012, "r²SCAN": 0.144, "TASK": 0.109, "LAK": 0.157}, {"member": "25% of the Zn sites (3.1×10²¹ cm⁻³)", "note": "It lowers its site's symmetry to the point group m. Another site or form lies close, and the other methods might prefer it. In HSE06, r²SCAN, TASK and LAK it has a moment. In TASK its own states pin the Fermi level, so its carriers are a rough estimate, which is very sensitive to its bonds and the k-mesh. In HSE06, r²SCAN, TASK and LAK a band edge isn't well defined."}], "agreement": {"margin": 0.01, "all methods": {"on_each_member's_sign": {"agree": 1, "disagree": 2}, "on_each_pair's_order": {"agree": 3, "disagree": 0}}, "TASK against r²SCAN": {"on_each_member's_sign": {"agree": 2, "disagree": 1}, "on_each_pair's_order": {"agree": 3, "disagree": 0}, "mean_difference": -0.0313, "mean_absolute_difference_as_percent_of_the_mean_size": 52.2, "mean_absolute_difference_in_changes_between_members_as_percent_of_their_mean_size": 10.4}, "LAK against r²SCAN": {"on_each_member's_sign": {"agree": 3, "disagree": 0}, "on_each_pair's_order": {"agree": 3, "disagree": 0}, "mean_difference": 0.0107, "mean_absolute_difference_as_percent_of_the_mean_size": 17.8, "mean_absolute_difference_in_changes_between_members_as_percent_of_their_mean_size": 3.0}}}, {"quantity": "the Fermi level's depth into the conduction band, in eV", "methods_and_checks": ["Plane-wave PAW calculations in VASP 6.6.1 (our patched build) of ordered supercells with the undoped lattice, on r²SCAN's structures (with rVV10 in a layered host), with no spin–orbit coupling. Our own script unfolds their bands onto the host's. The rise of the absorption edge, or of the Fermi level over the valence edge, missed our check: for 10 donors in oxides and GaN, HSE06's was always above the measured one, by a median of 0.24 eV, or 82%, and the meta-GGAs' by 0.23 to 0.29 eV. It had the right order in 39 of the 41 pairs of one lab's samples that differ by over 0.05 eV. Between two shapes of cell, for 120 donors and acceptors in r²SCAN, the dopant's effect on the Fermi level differed by a median of 0.006 eV (2% of its depth), and for one in ten by over 0.04 eV (9%). Its effect on the mass differed by under 4% of the mass for nine in ten."], "members": [{"member": "4% of the Zn sites (4.9×10²⁰ cm⁻³)", "r²SCAN": 1.109, "TASK": 1.027, "LAK": 1.079}, {"member": "6.25% of the Zn sites (7.7×10²⁰ cm⁻³)", "note": "In r²SCAN, TASK and LAK its effect on the Fermi level is uncertain.", "r²SCAN": 1.374, "TASK": 1.279, "LAK": 1.343}, {"member": "11.1% of the Zn sites (1.4×10²¹ cm⁻³)", "note": "In HSE06, r²SCAN, TASK and LAK it has a moment. In r²SCAN its own states pin the Fermi level, so its carriers are a rough estimate, which is very sensitive to its bonds and the k-mesh. In HSE06, r²SCAN and TASK its effect on the Fermi level is uncertain.", "HSE06": 1.334, "r²SCAN": 1.395, "TASK": 1.215}, {"member": "25% of the Zn sites (3.1×10²¹ cm⁻³)", "note": "It lowers its site's symmetry to the point group m. Another site or form lies close, and the other methods might prefer it. In HSE06, r²SCAN, TASK and LAK it has a moment. In TASK its own states pin the Fermi level, so its carriers are a rough estimate, which is very sensitive to its bonds and the k-mesh. In HSE06, r²SCAN, TASK and LAK a band edge isn't well defined.", "HSE06": 2.041, "r²SCAN": 1.909, "TASK": 1.774, "LAK": 1.879}], "agreement": {"margin": 0.03, "all methods": {"on_each_member's_sign": {"agree": 4, "disagree": 0}, "on_each_pair's_order": {"agree": 5, "disagree": 0, "too_close_to_tell": 1}}, "TASK against r²SCAN": {"on_each_member's_sign": {"agree": 4, "disagree": 0}, "on_each_pair's_order": {"agree": 5, "disagree": 0, "too_close_to_tell": 1}, "mean_difference": -0.123, "mean_absolute_difference_as_percent_of_the_mean_size": 8.5, "mean_absolute_difference_in_changes_between_members_as_percent_of_their_mean_size": 13.8}, "LAK against r²SCAN": {"on_each_member's_sign": {"agree": 3, "disagree": 0}, "on_each_pair's_order": {"agree": 3, "disagree": 0}, "mean_difference": -0.0303, "mean_absolute_difference_as_percent_of_the_mean_size": 2.1, "mean_absolute_difference_in_changes_between_members_as_percent_of_their_mean_size": 0.1}, "HSE06 against r²SCAN": {"on_each_member's_sign": {"agree": 2, "disagree": 0}, "on_each_pair's_order": {"agree": 1, "disagree": 0}, "mean_difference": 0.0355, "mean_absolute_difference_as_percent_of_the_mean_size": 5.8, "mean_absolute_difference_in_changes_between_members_as_percent_of_their_mean_size": 37.5}}}, {"quantity": "the electrons' optical mass, in free electron masses", "methods_and_checks": ["Plane-wave PAW calculations in VASP 6.6.1 (our patched build) of ordered supercells with the undoped lattice, on r²SCAN's structures (with rVV10 in a layered host), with no spin–orbit coupling. Our own script unfolds their bands onto the host's. The masses missed our check against measured plasma energies: for 10 pairs of host and dopant, HSE06's median error was 32%, and the meta-GGAs' 19 to 34%. In HSE06, Mo in In₂O₃ got no mass, and counts as a miss. P in Ge was within 1%, Sn in In₂O₃ about 10% too light, C in GaAs 45% too heavy, and Nb in SrTiO₃ 65% too light. Two labs' masses for Al in ZnO themselves differ by a factor of 1.8. Between two shapes of cell, for 120 donors and acceptors in r²SCAN, the dopant's effect on the Fermi level differed by a median of 0.006 eV (2% of its depth), and for one in ten by over 0.04 eV (9%). Its effect on the mass differed by under 4% of the mass for nine in ten."], "members": [{"member": "4% of the Zn sites (4.9×10²⁰ cm⁻³)", "r²SCAN": 0.424, "TASK": 0.433, "LAK": 0.427}, {"member": "6.25% of the Zn sites (7.7×10²⁰ cm⁻³)", "note": "In r²SCAN, TASK and LAK its effect on the Fermi level is uncertain.", "r²SCAN": 0.526, "TASK": 0.6, "LAK": 0.533}, {"member": "11.1% of the Zn sites (1.4×10²¹ cm⁻³)", "note": "In HSE06, r²SCAN, TASK and LAK it has a moment. In r²SCAN its own states pin the Fermi level, so its carriers are a rough estimate, which is very sensitive to its bonds and the k-mesh. In HSE06, r²SCAN and TASK its effect on the Fermi level is uncertain.", "HSE06": 0.45, "r²SCAN": 0.548, "TASK": 0.495}, {"member": "25% of the Zn sites (3.1×10²¹ cm⁻³)", "note": "It lowers its site's symmetry to the point group m. Another site or form lies close, and the other methods might prefer it. In HSE06, r²SCAN, TASK and LAK it has a moment. In TASK its own states pin the Fermi level, so its carriers are a rough estimate, which is very sensitive to its bonds and the k-mesh. In HSE06, r²SCAN, TASK and LAK a band edge isn't well defined.", "HSE06": 0.611, "r²SCAN": 0.664, "LAK": 0.652}], "agreement": {"margin": 0.05, "all methods": {"on_each_member's_sign": {"agree": 4, "disagree": 0}, "on_each_pair's_order": {"agree": 5, "disagree": 0, "too_close_to_tell": 1}}, "TASK against r²SCAN": {"on_each_member's_sign": {"agree": 3, "disagree": 0}, "on_each_pair's_order": {"agree": 2, "disagree": 0, "too_close_to_tell": 1}, "mean_difference": 0.01, "mean_absolute_difference_as_percent_of_the_mean_size": 9.1, "mean_absolute_difference_in_changes_between_members_as_percent_of_their_mean_size": 102.4}, "LAK against r²SCAN": {"on_each_member's_sign": {"agree": 3, "disagree": 0}, "on_each_pair's_order": {"agree": 3, "disagree": 0}, "mean_difference": -0.000667, "mean_absolute_difference_as_percent_of_the_mean_size": 1.4, "mean_absolute_difference_in_changes_between_members_as_percent_of_their_mean_size": 7.9}, "HSE06 against r²SCAN": {"on_each_member's_sign": {"agree": 2, "disagree": 0}, "on_each_pair's_order": {"agree": 1, "disagree": 0}, "mean_difference": -0.0755, "mean_absolute_difference_as_percent_of_the_mean_size": 12.5, "mean_absolute_difference_in_changes_between_members_as_percent_of_their_mean_size": 38.8}}}, {"quantity": "the electrons' optical mass over that of the undoped host's rigid bands with as many, less one, in %", "methods_and_checks": ["Plane-wave PAW calculations in VASP 6.6.1 (our patched build) of ordered supercells with the undoped lattice, on r²SCAN's structures (with rVV10 in a layered host), with no spin–orbit coupling. Our own script unfolds their bands onto the host's. Between two shapes of cell, for 120 donors and acceptors in r²SCAN, the dopant's effect on the Fermi level differed by a median of 0.006 eV (2% of its depth), and for one in ten by over 0.04 eV (9%). Its effect on the mass differed by under 4% of the mass for nine in ten."], "members": [{"member": "4% of the Zn sites (4.9×10²⁰ cm⁻³)", "r²SCAN": 2.0, "TASK": 2.0, "LAK": 3.0}, {"member": "6.25% of the Zn sites (7.7×10²⁰ cm⁻³)", "note": "In r²SCAN, TASK and LAK its effect on the Fermi level is uncertain.", "r²SCAN": 6.0, "TASK": 19.0, "LAK": 8.0}, {"member": "11.1% of the Zn sites (1.4×10²¹ cm⁻³)", "note": "In HSE06, r²SCAN, TASK and LAK it has a moment. In r²SCAN its own states pin the Fermi level, so its carriers are a rough estimate, which is very sensitive to its bonds and the k-mesh. In HSE06, r²SCAN and TASK its effect on the Fermi level is uncertain.", "HSE06": -1.0, "r²SCAN": 7.0, "TASK": 5.0}, {"member": "25% of the Zn sites (3.1×10²¹ cm⁻³)", "note": "It lowers its site's symmetry to the point group m. Another site or form lies close, and the other methods might prefer it. In HSE06, r²SCAN, TASK and LAK it has a moment. In TASK its own states pin the Fermi level, so its carriers are a rough estimate, which is very sensitive to its bonds and the k-mesh. In HSE06, r²SCAN, TASK and LAK a band edge isn't well defined.", "HSE06": -4.0, "r²SCAN": 1.0, "LAK": 2.0}], "agreement": {"margin": 8.0, "all methods": {"on_each_member's_sign": {"agree": 0, "disagree": 0, "too_close_to_tell": 4}, "on_each_pair's_order": {"agree": 0, "disagree": 0, "too_close_to_tell": 6}}, "TASK against r²SCAN": {"on_each_member's_sign": {"agree": 0, "disagree": 0, "too_close_to_tell": 3}, "on_each_pair's_order": {"agree": 0, "disagree": 0, "too_close_to_tell": 3}, "mean_difference": 3.67, "mean_absolute_difference_as_percent_of_the_mean_size": null, "mean_absolute_difference_in_changes_between_members_as_percent_of_their_mean_size": null}, "LAK against r²SCAN": {"on_each_member's_sign": {"agree": 0, "disagree": 0, "too_close_to_tell": 3}, "on_each_pair's_order": {"agree": 0, "disagree": 0, "too_close_to_tell": 3}, "mean_difference": 1.33, "mean_absolute_difference_as_percent_of_the_mean_size": null, "mean_absolute_difference_in_changes_between_members_as_percent_of_their_mean_size": null}, "HSE06 against r²SCAN": {"on_each_member's_sign": {"agree": 0, "disagree": 0, "too_close_to_tell": 2}, "on_each_pair's_order": {"agree": 0, "disagree": 0, "too_close_to_tell": 1}, "mean_difference": -6.5, "mean_absolute_difference_as_percent_of_the_mean_size": null, "mean_absolute_difference_in_changes_between_members_as_percent_of_their_mean_size": null}}}, {"quantity": "the rise of the vertical absorption edge with electrons, at the undoped lattice, in eV", "methods_and_checks": ["Plane-wave PAW calculations in VASP 6.6.1 (our patched build) of ordered supercells with the undoped lattice, on r²SCAN's structures (with rVV10 in a layered host), with no spin–orbit coupling. Our own script unfolds their bands onto the host's. None of these functionals has the carriers' dynamical screening, which narrows a real doped crystal's gap, and only the hybrid has part of their exchange. The rise of the absorption edge, or of the Fermi level over the valence edge, missed our check: for 10 donors in oxides and GaN, HSE06's was always above the measured one, by a median of 0.24 eV, or 82%, and the meta-GGAs' by 0.23 to 0.29 eV. It had the right order in 39 of the 41 pairs of one lab's samples that differ by over 0.05 eV."], "members": [{"member": "4% of the Zn sites (4.9×10²⁰ cm⁻³)", "r²SCAN": 1.112, "TASK": 1.01, "LAK": 1.09}, {"member": "6.25% of the Zn sites (7.7×10²⁰ cm⁻³)", "note": "In r²SCAN, TASK and LAK its effect on the Fermi level is uncertain.", "r²SCAN": 1.441, "TASK": 1.316, "LAK": 1.421}, {"member": "11.1% of the Zn sites (1.4×10²¹ cm⁻³)", "note": "In HSE06, r²SCAN, TASK and LAK it has a moment. In r²SCAN its own states pin the Fermi level, so its carriers are a rough estimate, which is very sensitive to its bonds and the k-mesh. In HSE06, r²SCAN and TASK its effect on the Fermi level is uncertain.", "HSE06": 1.363, "r²SCAN": 1.594, "TASK": 1.365}, {"member": "25% of the Zn sites (3.1×10²¹ cm⁻³)", "note": "It lowers its site's symmetry to the point group m. Another site or form lies close, and the other methods might prefer it. In HSE06, r²SCAN, TASK and LAK it has a moment. In TASK its own states pin the Fermi level, so its carriers are a rough estimate, which is very sensitive to its bonds and the k-mesh. In HSE06, r²SCAN, TASK and LAK a band edge isn't well defined."}], "agreement": {"margin": 0.03, "all methods": {"on_each_member's_sign": {"agree": 3, "disagree": 0}, "on_each_pair's_order": {"agree": 3, "disagree": 0}}, "TASK against r²SCAN": {"on_each_member's_sign": {"agree": 3, "disagree": 0}, "on_each_pair's_order": {"agree": 3, "disagree": 0}, "mean_difference": -0.152, "mean_absolute_difference_as_percent_of_the_mean_size": 11.0, "mean_absolute_difference_in_changes_between_members_as_percent_of_their_mean_size": 26.3}, "LAK against r²SCAN": {"on_each_member's_sign": {"agree": 2, "disagree": 0}, "on_each_pair's_order": {"agree": 1, "disagree": 0}, "mean_difference": -0.021, "mean_absolute_difference_as_percent_of_the_mean_size": 1.6, "mean_absolute_difference_in_changes_between_members_as_percent_of_their_mean_size": 0.6}}}, {"quantity": "the lattice's mean linear strain over the dopants' density, in Å³", "methods_and_checks": [{"for": ["4% of the Zn sites (4.9×10²⁰ cm⁻³)", "6.25% of the Zn sites (7.7×10²⁰ cm⁻³)", "25% of the Zn sites (3.1×10²¹ cm⁻³)"], "about": "r²SCAN in VASP 6.6.1 (our patched build): the stress of an ordered supercell, relaxed at the undoped lattice, over the host's stiffness. Against measured lattices, for 17 dopants in Si, Ge, diamond, GaAs, GaSb and two oxides, the median error in the strain over the dopants' density was 0.25 Å³, or 9%, with every sign right, which passed our check. In those oxides, Nb's in SrTiO₃ was 1% too large, and Sn's in In₂O₃ 37% too small. It has no layered host."}, {"for": ["11.1% of the Zn sites (1.4×10²¹ cm⁻³)"], "about": "r²SCAN in VASP 6.6.1 (our patched build): the stress of an ordered supercell, relaxed at the undoped lattice, over the host's stiffness. Against measured lattices, for 17 dopants in Si, Ge, diamond, GaAs, GaSb and two oxides, the median error in the strain over the dopants' density was 0.25 Å³, or 9%, with every sign right, which passed our check. In those oxides, Nb's in SrTiO₃ was 1% too large, and Sn's in In₂O₃ 37% too small. It has no layered host. "}], "members": [{"member": "4% of the Zn sites (4.9×10²⁰ cm⁻³)", "r²SCAN": 3.47}, {"member": "6.25% of the Zn sites (7.7×10²⁰ cm⁻³)", "note": "In r²SCAN, TASK and LAK its effect on the Fermi level is uncertain.", "r²SCAN": 3.39}, {"member": "11.1% of the Zn sites (1.4×10²¹ cm⁻³)", "note": "In HSE06, r²SCAN, TASK and LAK it has a moment. In r²SCAN its own states pin the Fermi level, so its carriers are a rough estimate, which is very sensitive to its bonds and the k-mesh. In HSE06, r²SCAN and TASK its effect on the Fermi level is uncertain.", "r²SCAN": 2.26}, {"member": "25% of the Zn sites (3.1×10²¹ cm⁻³)", "note": "It lowers its site's symmetry to the point group m. Another site or form lies close, and the other methods might prefer it. In HSE06, r²SCAN, TASK and LAK it has a moment. In TASK its own states pin the Fermi level, so its carriers are a rough estimate, which is very sensitive to its bonds and the k-mesh. In HSE06, r²SCAN, TASK and LAK a band edge isn't well defined.", "r²SCAN": 2.08}]}]}